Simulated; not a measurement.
{"fragment": "SiH4", "formula": "SiH4", "covered_by": "Si*, 4 in the cell, or 3.7 a nm²", "face": "Rh(211)", "about": "Part of a network of reactions for the thermal atomic layer deposition of Rh on itself. The slab was cut from the crystal at rev-vdW-DF2's lattice (a = 3.811 Å), and is 8.4 Å thick, with its lowest 50% of atoms held. It has (111) terraces three atoms wide, between (100) steps. In rev-vdW-DF2's tests of this slab with Cl, CO and an adatom, a finer k-mesh than the energies' moved an energy of adsorption by up to 0.02 eV (1.3%), a wider cell (where the site was the same) by 0.006 eV (0.4%), and more held layers by 0.03 eV (1.7%), where the percentages are of those energies' mean size. The clean slab has no moment in rev-vdW-DF2, but r²SCAN+rVV10 has a magnetic state that is 2 meV an atom lower, which isn't used.", "method": "Plane-wave PAW DFT in our DFT code. rev-vdW-DF2 made the structures and vibrations, from starts that learned potentials proposed, and r²SCAN+rVV10, optB88-vdW and RPBE are single points on those structures. optB88-vdW is close kin to rev-vdW-DF2, so their agreement shows little. RPBE has no dispersion, so it binds large fragments too weakly, to the slab and to each other. A star marks what is adsorbed. Energies are electronic, with no zero-point energy unless they say so. PET-MAD ran with D3 dispersion. The slab is Rh72, with its lowest 36 atoms held, in a cell of 1.07 nm² by 27.5 Å, with a dipole correction. Its k-mesh is 2×2 shifted for structures and 3×3 for energies, which are extrapolated from a Gaussian smearing of 0.2 eV. Each energy had a search for lower electronic states. rev-vdW-DF2's also tested for a magnet, and the other methods have spin only where it found one. In a bond or a structure the slab's atoms are marked (s) and the layer's (l), and z is from the slab's highest atom under the layer alone. Atoms count as bonded within 1.22 times the sum of their covalent radii plus 0.1 Å, and hollows of different stacking aren't told apart. The layer serves as the surface. Its atoms stay near their places in the lowest arrangement found in which all touch the slab, and none of the slab's moves by over about 1.8 Å. Each energy is taken against that layer alone. Whatever the equation names is added to the whole layer. Whether such a layer would form, or last at a process's temperature, isn't tested here.", "the_layer_alone_in_rev-vdW-DF2": {"copies_by_their_bonds": {"Si to 5 Rh": 4}, "contacts_of_bonding_length_between_copies": {"Si–Si": 2}}, "known_errors": ["Against 9 binding energies of H, O and small molecules on Ru, Rh and Ir, derived from measurements, the mean absolute error was 0.33 eV (29% of the mean size) in rev-vdW-DF2, 0.49 (43%) in r²SCAN+rVV10, 0.33 (29%) in optB88-vdW and 0.29 (25%) in RPBE. In rev-vdW-DF2, all of them were too strong. RPBE's error is mostly that of NH₃ and two alkanes, which it binds too weakly or not at all. In rev-vdW-DF2, 7 differences between them of over 0.2 eV (0.61 on average) were 25% off, and 100% had the right sign. So rev-vdW-DF2 missed our pass mark (0.2 eV and 25%, with differences under 50% off and 85% right in sign). Trends between faces are barely tested. No measured case had a halogen, a precursor or a large ligand, or was on Mo or a compound.", "That check is of clean faces. Among spectators only two values were checked, water's binding among O on Ru and CO's barrier to burning among O on Rh (with 0.44 of a layer, against the measured 0.5), and the mean absolute error was 0.18 eV (20% of the mean size) in rev-vdW-DF2, 0.33 (37%) in r²SCAN+rVV10, 0.18 (21%) in optB88-vdW and 0.27 (30%) in RPBE. These are too few for a pass.", "A lower arrangement may exist. A fragment that is no step's reactant has seldom had such a start.", "Of 161 random states and tops on covered faces, a search twice as long from another seed found one lower by over 0.1 eV for 29 (18%), by 1.12 eV at most, and only a higher one for 25. It found one for 1 of the 2 that had none.", "In 14 random cases with no spin in the narrower cells, VASP's r²SCAN+rVV10 gave the saddles' heights over their two ends within 0.008 eV of this program's on average (1.0% of their mean size), and 0.04 eV at worst."], "search": "The learned potential PET-MAD relaxed 32 starts. The starts brought the free molecule down onto the layer, so a lower form may lie behind a barrier. Another learned potential relaxed the lowest again, with more starts. DFT relaxed 4 of the proposed structures.", "outcome": "No minimum was found in which it and the layer both stay whole. In rev-vdW-DF2 the lowest of the starts that broke gave SiH2* + 2 H*.", "run_times": ["a search for a fragment's layers with the learned potential PET-MAD (97 atoms): 4,339 s on 16 vCPUs (AMD EPYC).", "anneals by molecular dynamics, and relaxations with a learned potential, and not DFT (76 atoms): 45 s on one shared H100.", "relaxations with a learned potential, and not DFT, 2 runs (76 to 81 atoms): 1 to 21 s each on one shared H100.", "rev-vdW-DF2 relaxation of a slab in our DFT code, 8 runs (76 to 81 atoms): 52 to 887 s each on 16 vCPUs (AMD EPYC, Intel Xeon).", "rev-vdW-DF2 single point on a slab in our DFT code, with a search for lower electronic states, 3 runs (76 atoms): 40 to 551 s each on 16 vCPUs (AMD EPYC, Intel Xeon).", "a search for a fragment's poses with the learned potential PET-MAD (81 atoms): 175 s on 16 vCPUs (AMD EPYC).", "r²SCAN+rVV10 single point on a slab in our DFT code, with a search for lower electronic states (76 atoms): 171 s on 16 vCPUs (AMD EPYC).", "optB88-vdW single point on a slab in our DFT code, with a search for lower electronic states (76 atoms): 56 s on 16 vCPUs (AMD EPYC).", "RPBE single point on a slab in our DFT code, with a search for lower electronic states (76 atoms): 48 s on 16 vCPUs (AMD EPYC)."]}